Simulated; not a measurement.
{"formula": "Zr3WN6", "space_group": "Cmc2_1", "property": "band gap", "method": {"name": "HSE06, without phonons or spin–orbit coupling, but for the values that name the coupling", "program": "dft", "known_error": "In our tests on 150 semiconductors to which it gave 1 to 4 eV, HSE06 missed the measured gap by 0.3 eV on average, and was up to about 1 eV too narrow in ionic ones."}, "notes": ["HSE06's band edges were sought on its k-mesh, at points where the ground state's bands lie at or near their edges, and where its own levels pointed to a narrower gap. So a place that symmetry doesn't fix is usually taken from those bands, and is only rough.", "The change that spin–orbit coupling makes to the gap is from HSE06 made self-consistent with it.", "Coordinates of k are in the reciprocal axes of the conventional cell."], "values": {"band_gap_eV": 2.6, "gap_type": "indirect", "valence_top_at": "near k = (0.13, 0.93, 0)", "conduction_bottom_at": "near k = (0, 0, 0.31)", "least_direct_gap_eV": 2.94, "least_direct_gap_at": "Γ", "band_gap_with_spin_orbit_eV": 2.59, "least_direct_gap_with_spin_orbit_eV": 2.93}, "structure": {"cell": {"a": 8.592, "b": 10.934, "c": 5.321}, "sites": [["Zr", "4a", 0, 0.0951, 0], ["Zr", "8b", 0.1953, 0.4041, 0.0538], ["W", "4a", 0, 0.299, 0.5816], ["N", "4a", 0, 0.2875, 0.2274], ["N", "4a", 0, 0.4568, 0.7186], ["N", "8b", 0.1616, 0.019, 0.2777], ["N", "8b", 0.1631, 0.2299, 0.7531]], "relaxed_in": "r²SCAN", "starting_structure": "a calculated one from the Alexandria database"}, "ground_state": {"method": "r²SCAN", "program": "dft", "energy_above_hull_meV_per_atom": 0, "band_gap_eV": 1.98, "band_gap_with_spin_orbit_eV": 1.97, "magnetic_order": "none"}, "run_times": {"this_property": ["HSE06 single point with band energies, 2 runs (20 atoms): 18 s (16 k-points, bands at 2 k-points) and 52 s (54 k-points, bands at 3 k-points) on 16 vCPUs (AMD EPYC).", "HSE06+SOC single point with band energies (20 atoms, 16 k-points, bands at 2 k-points): 2.7 min on 16 vCPUs (AMD EPYC).", "Together these used 62 vCPU-minutes."]}}